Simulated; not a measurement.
{"formula": "Fr2K(CO3)2", "space_group": "C2/m", "property": "optical response and colour of a metal", "method": {"name": "r²SCAN", "program": "dft", "known_error": "In our tests on 21 metals, its reflectance near 633 nm missed the measured one by 4 percentage points in the median, but by 19 to 28 in copper, TiN and AuAl₂, and in an earlier test by 38 in VN."}, "notes": ["The spectrum is that of independent particles, without local fields or spin–orbit coupling. The free electrons' damping isn't calculated, but taken as 0.1 eV. The transitions between bands are smeared by 0.1 eV, and their lifetimes, which would smooth peaks and dips, are left out.", "A reflectance is a flat surface's at normal incidence, and the colour is that of its mirror reflection in daylight. They and ε are means over polarisations. The film is free-standing and has that mean ε, and the sunlight is AM1.5G. The sphere is far smaller than the wavelength, and a value for a range is a mean over photon energy. The dip is the lowest clear local minimum from 390 to 750 nm, and its place is only rough.", "These are the figures of the magnetic order that is given, and can change much with that order. The plasma energy and colour can be far off if the moments are false.", "The lowest plasmon is taken as the first energy at which ε₁ rises through zero with an ε₂ under 2, or under 5 if that zero is sharp. The strongest peak of energy loss can lie far higher.", "The remaining notes are on the crystal's structure and ground state.", "Nearly all the compounds of Fr from which the hull is built are copies of like elements' compounds, so a missing competing phase is likelier than usual.", "Without a U, r²SCAN can turn an insulating oxide or halide with moments into a metal.", "r²SCAN can give a metal moments that are too large, or that the real one lacks, and can choose the wrong order."], "caution": "The crystal's structure or ground state is in some doubt; see the notes after the results.", "structure": {"cell": {"a": 10.762, "b": 6.195, "c": 7.171, "beta": 120.01}, "sites": [["Fr", "4i", 0.2223, 0, 0.6696], ["K", "2a", 0, 0, 0], ["C", "4i", 0.412, 0, 0.2324], ["O", "4i", 0.2909, 0, 0.2261], ["O", "8j", 0.0283, 0.3209, 0.7671]], "relaxed_in": "r²SCAN", "starting_structure": "a guess, made by putting other elements into another crystal's structure, with its cell estimated from like compounds, by learned potentials and a fit to DFT's volumes"}, "values": {"unscreened_plasma_energy_of_free_electrons_eV": 0.36, "least_unscreened_plasma_energy_over_polarisations_eV": 0.28, "polarisation_of_plasmon_and_onset": "in the direction in which the crystal conducts best", "lowest_plasmon_eV": 0.29, "interband_onset_eV": 1.34, "width_of_clear_window_above_plasmon_eV": 1.05, "reflectance_percent": {"450 nm": 5, "550 nm": 3, "633 nm": 7, "650 nm": 8}, "permittivity_at_633_nm": {"ε1": 1.5, "ε2": 1.0}, "dip_in_reflectance": {"wavelength_nm": 590, "reflectance_percent": 2}, "interband_ε2": {"0.5 eV": 0.0, "0.75 eV": 0.0, "1 eV": 0.0, "1.25 eV": 0.07, "1.5 eV": 3.1, "2 eV": 0.78, "3 eV": 0.0, "5 eV": 0.0}, "colour_CIELAB": {"L*": 22, "a*": 8, "b*": -8, "C*": 11}, "sunlight_absorbed_by_an_opaque_piece_percent": 92, "daylight_through_a_10_nm_film_percent": 98, "width_of_hyperbolic_range_eV": 0.0, "absorption_of_a_small_sphere_in_water_um2_per_um3": {"400 to 700 nm": 1.9, "700 to 1350 nm": 3.4}, "mean_interband_ε2_from_800_to_2500_nm": 0.49}, "ground_state": {"method": "r²SCAN", "program": "dft", "energy_above_hull_meV_per_atom": 11, "magnetic_order": "ferromagnetic", "kind_of_order_is_decided_in_this_method": false}, "notes_on_the_results": {"notes": ["The free electrons' plasma energy is 0.36 eV (0.4 along b, 0.4 at 3° from a and 0.3 nearly perpendicular to the ab plane). The plasmon is given for light polarised in the direction in which the crystal conducts best. With the transitions between bands, the lowest plasmon lies at 0.29 eV, where that polarisation's ε₁ rises through zero and ε₂, with the free electrons' part, is 0.73.", "Up to 8 eV, the mean ε₂ of the transitions between bands has local peaks of 3.1 at 1.5 eV, 0.63 at 6.1 eV and 5.1 at 7.8 eV. For light polarised in the direction in which the crystal conducts best, the ε₂ of the transitions between bands first reaches 1 at 1.34 eV. It stays under 1 from the plasmon up to 1.34 eV, which is a clear window of 1.05 eV.", "At 633 nm, depending on the polarisation, the reflectance runs from 4 to 8%, a contrast of 4 points.", "Between 0.5 and 5 eV, a small sphere of it in water absorbs with its most prominent peak at 1.60 eV, where its cross-section for each volume is 9.6 μm² per μm³ and ε is 1.8 + 3.2i for the polarisation that absorbs most. The sphere's plasmon needs ε₁ near −3.5 and a small ε₂.", "The remaining notes are on the crystal's structure and ground state.", "The crystal's structure is within 0.1 Å of space group R-3m.", "The magnetic order is undecided, since a rougher run with opposed spins, which are slight within the atomic spheres, ended near or below parallel spins and wasn't followed up.", "The ground state's Fermi level lies less than 0.1 eV above a gap of about 0.6 eV, with 1 electron between them for every 11 atoms, and about 0.1 eV below a gap of about 4.5 eV, with 1 hole between them for every 11 atoms."]}, "run_times": {"this_property": ["r²SCAN single point with independent-particle optics (11 atoms, 448 k-points, 61 empty bands, k·p interpolation between the k-points, spin-polarised): 51 min on 16 vCPUs (Intel Xeon)."]}}